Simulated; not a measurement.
{"formula": "CuHg(SeO3)2", "space_group": "P2_1/c", "property": "the band gap in LAK, TASK, mTASK or HLE17, semilocal stand-ins for a hybrid", "method": {"name": "a meta-GGA made for gaps, starting from the crystal as relaxed in r²SCAN", "program": "VASP 6.6.1", "settings": {"functional": "TASK"}, "run_in": "TASK", "in_general": "Each meta-GGA is self-consistent on the ground state's structure and magnetic order, without spin–orbit coupling. Against measured gaps, our mean signed errors for s–p semiconductors and for insulators over 4.5 eV were: TASK +0.1 and −0.5 eV, mTASK +0.4 and +0.5, LAK −0.2 and −2.4, HLE17 −0.3 and −1.7, and r²SCAN −0.6 and −2.5. All were low for oxides with empty d shells, and TASK averaged −0.7 in oxides and fluorides. VASP gives the levels, and our own scripts find the band edges. Any check in GPAW calls Libxc through a wrapper of our own for LAK and HLE17, and makes some of its PAW files afresh."}, "values": {"band_gap_in_TASK_in_eV": 1.66, "excess_of_the_least_direct_gap_over_the_band_gap_in_TASK_in_eV": 0}, "structure": {"cell": {"a": 7.568, "b": 10.494, "c": 7.494, "beta": 94.72}, "sites": [["Cu", "4e", 0.1837, 0.0845, 0.4796], ["Hg", "4e", 0.2402, 0.0576, 0.0111], ["Se", "4e", 0.0673, 0.7188, 0.7452], ["Se", "4e", 0.4487, 0.6051, 0.1876], ["O", "4e", 0.0376, 0.6215, 0.922], ["O", "4e", 0.0458, 0.6132, 0.5692], ["O", "4e", 0.1356, 0.2087, 0.285], ["O", "4e", 0.2895, 0.0111, 0.7033], ["O", "4e", 0.367, 0.014, 0.3427], ["O", "4e", 0.4916, 0.6358, 0.4102]], "relaxed_in": "r²SCAN", "starting_structure": "a measured one from the Crystallography Open Database"}, "notes_on_the_results": {"notes": ["Band gap in TASK, by VASP, on the structure and in the magnetic order that r²SCAN gave: 1.66 eV, direct. That is in the zone of the magnetic cell, which is twice as large as the crystal's primitive cell and folds its bands.", "Band gap in r²SCAN itself, by our DFT code in the ground state: 1.72 eV, direct.", "Moments within atomic spheres in TASK: Cu 0.69 μB (r²SCAN has 0.68)."]}, "run_times": {"this_calculation": ["VASP, TASK ground state and band-edge search, including its r²SCAN start (80 atoms, 12 k-points, spin-polarised): 3.9 h on 60 vCPUs (AMD EPYC)."]}}